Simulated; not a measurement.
{"formula": "C26H14F4I2N6", "space_group": "P-1", "property": "electric field gradients and quadrupole couplings", "method": {"name": "r²SCAN+rVV10", "program": "dft", "known_error": "In our tests on 74 crystals, 83 quadrupole couplings of various elements lay typically 10% from the measured ones, and within 25% four times in five, though small ones can be far off."}, "notes": ["The gradients are for atoms at rest. Vzz is the tensor's principal value of largest size. A coupling is the size of eQVzz/h, for the isotope's tabulated quadrupole moment Q (Stone, IAEA, INDC(NDS)-0833, 2021). A site's number counts its element's sites in the structure's order.", "Spin–orbit coupling is left out, which can move the gradients at and beside I. In our tests it moved some heavy elements' by next to nothing, and Bi's in Bi₂Se₃ by over half.", "Our tests had no ²H, and no ¹⁴N in a molecule. Where water or a CH₃, NH₃ or NH₄ group turns, a measured coupling is an average, and can be far smaller.", "The remaining notes are on the crystal's structure and ground state.", "In a crystal of molecules, the gap in r²SCAN+rVV10 was typically 35 to 45% narrower than by G₀W₀ in our tests."], "structure": {"cell": {"a": 6.591, "b": 9.561, "c": 10.487, "alpha": 64.39, "beta": 81, "gamma": 87.27}, "sites": [["C", "2i", 0.0349, 0.215, 0.4981], ["C", "2i", 0.0507, 0.5326, 0.1654], ["C", "2i", 0.0621, 0.1011, 0.0481], ["C", "2i", 0.0981, 0.3511, 0.6383], ["C", "2i", 0.1121, 0.6722, 0.3015], ["C", "2i", 0.1391, 0.9556, 0.9075], ["C", "2i", 0.157, 0.4876, 0.7741], ["C", "2i", 0.1758, 0.8055, 0.4434], ["C", "2i", 0.1643, 0.1778, 0.4002], ["C", "2i", 0.1831, 0.6114, 0.2025], ["C", "2i", 0.1983, 0.0581, 0.9572], ["C", "2i", 0.2324, 0.431, 0.6754], ["C", "2i", 0.2459, 0.7516, 0.3447], ["H", "2i", 0.1079, 0.4849, 0.0901], ["H", "2i", 0.1287, 0.1194, 0.3385], ["H", "2i", 0.2601, 0.5514, 0.802], ["H", "2i", 0.2776, 0.8609, 0.4801], ["H", "2i", 0.3443, 0.6275, 0.1564], ["H", "2i", 0.391, 0.4516, 0.6247], ["H", "2i", 0.4065, 0.7658, 0.299], ["N", "2i", 0.1631, 0.2912, 0.5398], ["N", "2i", 0.3549, 0.2303, 0.389], ["N", "2i", 0.3577, 0.3002, 0.4725], ["I", "2i", 0.3454, 0.8799, 0.7782], ["F", "2i", 0.1294, 0.2007, 0.0916], ["F", "2i", 0.3889, 0.1191, 0.9178]], "relaxed_in": "r²SCAN+rVV10", "starting_structure": "a measured one from the Crystallography Open Database"}, "values": {"sites": {"C1": {"Vzz_1e21_V_per_m2": -2.68, "asymmetry": 0.18}, "C2": {"Vzz_1e21_V_per_m2": 2.93, "asymmetry": 0.11}, "C3": {"Vzz_1e21_V_per_m2": 4.02, "asymmetry": 0.55}, "C4": {"Vzz_1e21_V_per_m2": -2.88, "asymmetry": 0.29}, "C5": {"Vzz_1e21_V_per_m2": 2.44, "asymmetry": 0.33}, "C6": {"Vzz_1e21_V_per_m2": -1.51, "asymmetry": 0.49}, "C7": {"Vzz_1e21_V_per_m2": 3.16, "asymmetry": 0.03}, "C8": {"Vzz_1e21_V_per_m2": 2.55, "asymmetry": 0.59}, "C9": {"Vzz_1e21_V_per_m2": -1.61, "asymmetry": 0.31}, "C10": {"Vzz_1e21_V_per_m2": 2.83, "asymmetry": 0.28}, "C11": {"Vzz_1e21_V_per_m2": 4.02, "asymmetry": 0.55}, "C12": {"Vzz_1e21_V_per_m2": 2.6, "asymmetry": 0.38}, "C13": {"Vzz_1e21_V_per_m2": 3.05, "asymmetry": 0.33}, "H1": {"Vzz_1e21_V_per_m2": 2.89, "asymmetry": 0.06, "isotope": "2H", "quadrupole_coupling_size_MHz": 0.199, "highest_NQR_line_MHz": 0.153}, "H2": {"Vzz_1e21_V_per_m2": 2.98, "asymmetry": 0.08, "isotope": "2H", "quadrupole_coupling_size_MHz": 0.206, "highest_NQR_line_MHz": 0.159}, "H3": {"Vzz_1e21_V_per_m2": 2.86, "asymmetry": 0.06, "isotope": "2H", "quadrupole_coupling_size_MHz": 0.198, "highest_NQR_line_MHz": 0.151}, "H4": {"Vzz_1e21_V_per_m2": 2.87, "asymmetry": 0.06, "isotope": "2H", "quadrupole_coupling_size_MHz": 0.199, "highest_NQR_line_MHz": 0.152}, "H5": {"Vzz_1e21_V_per_m2": 2.86, "asymmetry": 0.07, "isotope": "2H", "quadrupole_coupling_size_MHz": 0.197, "highest_NQR_line_MHz": 0.152}, "H6": {"Vzz_1e21_V_per_m2": 2.86, "asymmetry": 0.06, "isotope": "2H", "quadrupole_coupling_size_MHz": 0.197, "highest_NQR_line_MHz": 0.151}, "H7": {"Vzz_1e21_V_per_m2": 2.88, "asymmetry": 0.06, "isotope": "2H", "quadrupole_coupling_size_MHz": 0.199, "highest_NQR_line_MHz": 0.152}, "N1": {"Vzz_1e21_V_per_m2": -4.45, "asymmetry": 0.66, "isotope": "14N", "quadrupole_coupling_size_MHz": 2.2, "highest_NQR_line_MHz": 2.01}, "N2": {"Vzz_1e21_V_per_m2": -9.07, "asymmetry": 0.19, "isotope": "14N", "quadrupole_coupling_size_MHz": 4.48, "highest_NQR_line_MHz": 3.57}, "N3": {"Vzz_1e21_V_per_m2": 8.89, "asymmetry": 0.7, "isotope": "14N", "quadrupole_coupling_size_MHz": 4.4, "highest_NQR_line_MHz": 4.06}, "I": {"Vzz_1e21_V_per_m2": 130, "asymmetry": 0.1, "Vzz_axis": "towards a neighbouring C", "isotope": "127I", "quadrupole_coupling_size_MHz": 2165, "highest_NQR_line_MHz": 648}, "F1": {"Vzz_1e21_V_per_m2": 28.4, "asymmetry": 0.15}, "F2": {"Vzz_1e21_V_per_m2": 28.5, "asymmetry": 0.13}}}, "ground_state": {"method": "r²SCAN+rVV10", "program": "dft", "energy_above_hull_meV_per_atom": 367, "magnetic_order": "none"}, "notes_on_the_results": {"notes": ["By Löwdin's projections, I's p orbital along the axis of Vzz holds 0.99 electrons, and the two across it 1.94 each on average. These counts move charge from anions to cations, so they compare only between sites with like neighbours, and to about 0.03 electron. In our tests such counts followed large changes of a gradient, but not always those of about 10%."]}, "run_times": {"this_property": ["r²SCAN+rVV10 single point with electric field gradients (52 atoms, 80 k-points): 29 s on 16 vCPUs (Intel Xeon).", "r²SCAN+rVV10 single point (52 atoms, 80 k-points): 65 s on 16 vCPUs (Intel Xeon).", "Together these used 25 vCPU-minutes."]}}